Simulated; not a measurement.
{"formula": "Y2Ir3Zn", "space_group": "R-3m", "property": "electric field gradients and quadrupole couplings", "method": {"name": "r²SCAN", "program": "dft", "known_error": "These runs use's own PAW data, which differ from the ground state's."}, "notes": ["The gradients are for atoms at rest. Vzz is the tensor's principal value of largest size. A coupling is the size of eQVzz/h, for the isotope's tabulated quadrupole moment Q (Stone, IAEA, INDC(NDS)-0833, 2021).", "Spin–orbit coupling is left out, which can move the gradients at and beside Ir. In our tests it moved some heavy elements' by next to nothing, and Bi's in Bi₂Se₃ by over half."], "caution": "Some of these results are doubtful; see the notes after them.", "structure": {"cell": {"a": 5.498, "c": 12.183}, "sites": [["Y", "6c", 0, 0, 0.3733], ["Ir", "9d", 0.5, 0, 0.5], ["Zn", "3a", 0, 0, 0]], "relaxed_in": "r²SCAN", "starting_structure": "a calculated one from the Alexandria database"}, "values": {"sites": {"Y": {"Vzz_1e21_V_per_m2": 0.06, "asymmetry": 0.0}, "Ir": {"Vzz_1e21_V_per_m2": -27.8, "asymmetry": 0.82, "Vzz_axis": "at 45° to its shortest bond (to Zn)", "isotope": "191Ir", "quadrupole_coupling_size_MHz": 549, "highest_NQR_line_MHz": 304}, "Zn": {"Vzz_1e21_V_per_m2": -6.9, "asymmetry": 0.0, "isotope": "67Zn", "quadrupole_coupling_size_MHz": 20.4, "highest_NQR_line_MHz": 6.11}}}, "ground_state": {"method": "r²SCAN", "program": "dft", "energy_above_hull_meV_per_atom": 27, "magnetic_order": "none"}, "notes_on_the_results": {"notes": ["By Löwdin's projections in the DFT code, Ir's d orbitals hold 8.15 electrons, and dxy + dx²−y² − (dxz + dyz)/2 − dz² is +0.18, with z along the axis of Vzz. These counts move charge from anions to cations, so they compare only between sites with like neighbours, and to about 0.03 electron. A positive imbalance makes Vzz more positive, but uneven p orbitals, which aren't counted, often outweigh it.", "The gradient at Ir is less sure than the known error says.", "At Y and Zn, a coarser mesh of k-points may change the gradient by up to a quarter, or by 0.04 × 10²¹ V/m² where it is small.", "Where the asymmetry is near 1, Vzz's sign and axis say little.", "The remaining notes are on the crystal's structure and ground state.", "Spin–orbit coupling takes the ground state's density of states at the Fermi level from 0.64 to 0.79 per eV per atom. So large a change may come from a sharp peak, and is then unreliable."]}, "run_times": {"this_property": ["r²SCAN single point with electric field gradients (6 atoms, 16×16×16 k-mesh): 2.6 min on 4 vCPUs (Intel Xeon).", "r²SCAN single point with electric field gradients on a coarser k-mesh as a check (6 atoms, 13×13×13 k-mesh): 43 s on 4 vCPUs (Intel Xeon).", "r²SCAN single point (6 atoms, 1,024 k-points): 15 s on 4 vCPUs (AMD EPYC).", "Together these used 14 vCPU-minutes."]}}